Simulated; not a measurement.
{"formula": "Ba4SrGaAl5", "space_group": "P-6m2", "property": "plasma frequency and Fermi velocity", "method": {"name": "r²SCAN", "program": "The DFT code and BoltzTraP2 26.3.1", "known_error": "In our tests on 28 metals, its plasma frequencies missed the measured ones by 13% in the median and were mostly too high, most of all in the magnets Fe and FeSn, at 1.7 and 2.6 times the measured."}, "notes": ["BoltzTraP2 interpolated the bands from 965 irreducible k-points. The sums over the Fermi surface are at 300 K, without spin–orbit coupling, averaged over magnetic domains. The plasma frequency is Drude's, unscreened. All electrons are taken to have one mean free path λ, which isn't calculated. Correlations that make electrons heavier are left out.", "These are the figures of the magnetic order that is given, and can change much with that order."], "caution": "The crystal's structure or ground state is in some doubt; see the notes after the results.", "structure": {"cell": {"a": 6.036, "c": 10.93}, "sites": [["Ba", "2g", 0, 0, 0.3199], ["Ba", "2h", "1/3", "2/3", 0.1978], ["Sr", "1e", "2/3", "1/3", 0], ["Ga", "1a", 0, 0, 0], ["Al", "2i", "2/3", "1/3", 0.3201], ["Al", "3k", 0.4888, 0.5112, 0.5]], "relaxed_in": "r²SCAN", "starting_structure": "a calculated one from the Open Quantum Materials Database"}, "values": {"plasma_frequency_eV": 1.89, "rms_fermi_velocity_1e5_m_per_s": 3.03, "resistivity_times_mean_free_path_1e-16_ohm_m2": 47.2, "lowest_plasma_frequency_eV": 1.3, "highest_plasma_frequency_eV": 2.13, "resistivity_times_mean_free_path_along_best_axis_1e-16_ohm_m2": 40.7, "resistivity_times_mean_free_path_along_worst_axis_1e-16_ohm_m2": 69.7}, "ground_state": {"method": "r²SCAN", "program": "dft", "energy_above_hull_meV_per_atom": 20, "magnetic_order": "antiferromagnetic"}, "notes_on_the_results": {"notes": ["The plasma frequency is 2.13 eV in the ab plane and 1.30 along c, with a root mean square of 1.89. On their own k-mesh, these sums have 0.47 states per eV and atom at the Fermi level.", "The resistivity times λ is 40.7 × 10⁻¹⁶ Ω m² in the ab plane and 69.7 along c, with a harmonic mean of 47.2.", "The remaining notes are on the crystal's structure and ground state.", "Only some starts reach its moments, and DFT often gives such a metal moments that the real one lacks, so this one's may not be real."]}, "run_times": {"this_property": ["r²SCAN single point with band energies, 10 runs (22 atoms, 256 k-points, spin-polarised): from 89 s (bands at 30 k-points) to 4.3 min (bands at 320 k-points) on 16 vCPUs, summing to 33 min.", "BoltzTraP2, band interpolation and Boltzmann transport, 5 runs (22 atoms): from 3 s (18 bands, 30 irreducible k-points) to 8 s (20 bands, 965 irreducible k-points) on 4 vCPUs, summing to 22 s.", "Together these used 8.8 vCPU-hours."]}}